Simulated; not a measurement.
{"series": "Permittivity and gap: anatase TiO₂ with 2 M for Ti and 2 F for O in 8 formula units, in the lowest arrangement found, stress-free", "what_changes": "M", "about": "These values are gathered from the members' own records, and the series may have further members that aren't given here. A pair of members is compared in the methods that have both. The methods disagree on it if two put it in opposite orders, each by more than any stated margin, and it's otherwise too close to tell if one is within that margin. Signs are counted likewise. A percentage is null where the mean size is within the margin. Agreement between methods doesn't show that they're right.", "quantities": [{"quantity": "1000 over the mean static permittivity", "methods_and_checks": ["DFT in VASP at 0 K, in small ordered cells, from structures that the learned potential PET-MAD proposed. Each functional has its own relaxations. A ferroelectric cell's permittivity is that of one frozen domain. So a dopant or strain that makes it more polar can lower it here, and yet raise it at room temperature, by bringing the Curie point nearer. No such permittivity has a check against measurements. Of the checks against measurements that bear on such cells, r²SCAN+rVV10 passed 1 and missed 3, as the members' records say. It missed the check of changes with doping and alloying. A doped cell is one arrangement in one shape of cell, either of which can decide the sign of a change."], "members": [{"member": "Al", "note": "As the cell repeats, its added Al atoms form endless sheets of sites under 4 Å apart.", "r²SCAN+rVV10": 34.1, "PBEsol": 31.4, "LDA": 35.6}, {"member": "In", "note": "As the cell repeats, its added In atoms form endless sheets of sites under 4 Å apart.", "r²SCAN+rVV10": 25.3, "PBEsol": 23.6, "LDA": 29.0}, {"member": "La", "note": "Its own record lists a doubt.", "r²SCAN+rVV10": 17.4, "PBEsol": 21.2, "LDA": 26.3}, {"member": "Sc", "r²SCAN+rVV10": 30.6, "PBEsol": 29.4, "LDA": 33.3}, {"member": "Y", "note": "Its own record lists a doubt.", "r²SCAN+rVV10": 25.6, "PBEsol": 23.5, "LDA": 23.9}], "agreement": {"margin": 0.5, "all methods": {"on_each_member's_sign": {"agree": 5, "disagree": 0}, "on_each_pair's_order": {"agree": 8, "disagree": 1, "too_close_to_tell": 1}}, "PBEsol against r²SCAN+rVV10": {"on_each_member's_sign": {"agree": 5, "disagree": 0}, "on_each_pair's_order": {"agree": 9, "disagree": 0, "too_close_to_tell": 1}, "mean_difference": -0.78, "mean_absolute_difference_as_percent_of_the_mean_size": 8.6, "mean_absolute_difference_in_changes_between_members_as_percent_of_their_mean_size": 35.9}, "LDA against r²SCAN+rVV10": {"on_each_member's_sign": {"agree": 5, "disagree": 0}, "on_each_pair's_order": {"agree": 8, "disagree": 1, "too_close_to_tell": 1}, "mean_difference": 3.02, "mean_absolute_difference_as_percent_of_the_mean_size": 13.9, "mean_absolute_difference_in_changes_between_members_as_percent_of_their_mean_size": 60.5}}}, {"quantity": "the permittivity between fields of ±1 MV/cm along the most polarisable axis", "methods_and_checks": ["DFT in VASP at 0 K, in small ordered cells, from structures that the learned potential PET-MAD proposed. Each functional has its own relaxations. Of the checks against measurements that bear on such cells, r²SCAN+rVV10 passed none and missed 1, as the members' records say. A doped cell is one arrangement in one shape of cell, either of which can decide the sign of a change."], "members": [{"member": "Al", "note": "As the cell repeats, its added Al atoms form endless sheets of sites under 4 Å apart.", "r²SCAN+rVV10": 36.8, "PBEsol": 39.8, "LDA": 34.8}, {"member": "In", "note": "As the cell repeats, its added In atoms form endless sheets of sites under 4 Å apart.", "r²SCAN+rVV10": 47.3, "PBEsol": 50.5, "LDA": 40.3}, {"member": "La", "note": "Its own record lists a doubt.", "r²SCAN+rVV10": 57.2, "PBEsol": 66.5, "LDA": 54.5}, {"member": "Sc", "r²SCAN+rVV10": 41.1, "PBEsol": 43.3, "LDA": 37.7}, {"member": "Y", "note": "Its own record lists a doubt.", "r²SCAN+rVV10": 54.5, "PBEsol": 61.1, "LDA": 56.6}], "agreement": {"margin": 1.6, "all methods": {"on_each_member's_sign": {"agree": 5, "disagree": 0}, "on_each_pair's_order": {"agree": 9, "disagree": 1}}, "PBEsol against r²SCAN+rVV10": {"on_each_member's_sign": {"agree": 5, "disagree": 0}, "on_each_pair's_order": {"agree": 10, "disagree": 0}, "mean_difference": 4.86, "mean_absolute_difference_as_percent_of_the_mean_size": 10.3, "mean_absolute_difference_in_changes_between_members_as_percent_of_their_mean_size": 32.8}, "LDA against r²SCAN+rVV10": {"on_each_member's_sign": {"agree": 5, "disagree": 0}, "on_each_pair's_order": {"agree": 9, "disagree": 1}, "mean_difference": -2.6, "mean_absolute_difference_as_percent_of_the_mean_size": 7.3, "mean_absolute_difference_in_changes_between_members_as_percent_of_their_mean_size": 36.2}}}, {"quantity": "the gap, in eV", "methods_and_checks": ["DFT in VASP at 0 K, in small ordered cells, from structures that the learned potential PET-MAD proposed. Each functional has its own relaxations, but for the hybrids and any G₀W₀, which are on the r²SCAN+rVV10 structures. Of the checks against measurements that bear on such cells, HSE06 passed 1 and missed none, as the members' records say. A doped cell is one arrangement in one shape of cell, either of which can decide the sign of a change."], "members": [{"member": "Al", "note": "As the cell repeats, its added Al atoms form endless sheets of sites under 4 Å apart.", "r²SCAN+rVV10": 2.54, "PBEsol": 2.12, "LDA": 2.06, "HSE06": 3.71, "dielectric-dependent hybrid": 3.84}, {"member": "In", "note": "As the cell repeats, its added In atoms form endless sheets of sites under 4 Å apart.", "r²SCAN+rVV10": 2.52, "PBEsol": 2.14, "LDA": 2.12, "HSE06": 3.68, "dielectric-dependent hybrid": 3.77}, {"member": "La", "note": "Its own record lists a doubt.", "r²SCAN+rVV10": 2.85, "PBEsol": 2.45, "LDA": 2.46, "HSE06": 4.03, "dielectric-dependent hybrid": 4.18}, {"member": "Sc", "r²SCAN+rVV10": 2.72, "PBEsol": 2.35, "LDA": 2.3, "HSE06": 3.89, "dielectric-dependent hybrid": 4.05}, {"member": "Y", "note": "Its own record lists a doubt.", "r²SCAN+rVV10": 2.9, "PBEsol": 2.5, "LDA": 2.55, "HSE06": 4.07, "dielectric-dependent hybrid": 4.22}], "agreement": {"margin": 0.02, "all methods": {"on_each_member's_sign": {"agree": 5, "disagree": 0}, "on_each_pair's_order": {"agree": 9, "disagree": 1}}, "PBEsol against r²SCAN+rVV10": {"on_each_member's_sign": {"agree": 5, "disagree": 0}, "on_each_pair's_order": {"agree": 9, "disagree": 0, "too_close_to_tell": 1}, "mean_difference": -0.394, "mean_absolute_difference_as_percent_of_the_mean_size": 14.6, "mean_absolute_difference_in_changes_between_members_as_percent_of_their_mean_size": 11.2}, "LDA against r²SCAN+rVV10": {"on_each_member's_sign": {"agree": 5, "disagree": 0}, "on_each_pair's_order": {"agree": 9, "disagree": 0, "too_close_to_tell": 1}, "mean_difference": -0.408, "mean_absolute_difference_as_percent_of_the_mean_size": 15.1, "mean_absolute_difference_in_changes_between_members_as_percent_of_their_mean_size": 27.1}, "HSE06 against r²SCAN+rVV10": {"on_each_member's_sign": {"agree": 5, "disagree": 0}, "on_each_pair's_order": {"agree": 9, "disagree": 0, "too_close_to_tell": 1}, "mean_difference": 1.17, "mean_absolute_difference_as_percent_of_the_mean_size": 43.2, "mean_absolute_difference_in_changes_between_members_as_percent_of_their_mean_size": 3.7}, "dielectric-dependent hybrid against r²SCAN+rVV10": {"on_each_member's_sign": {"agree": 5, "disagree": 0}, "on_each_pair's_order": {"agree": 9, "disagree": 0, "too_close_to_tell": 1}, "mean_difference": 1.31, "mean_absolute_difference_as_percent_of_the_mean_size": 48.3, "mean_absolute_difference_in_changes_between_members_as_percent_of_their_mean_size": 17.8}}}]}